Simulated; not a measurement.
{"formula": "Y2Sc3Sb2", "space_group": "C2/m", "property": "magnetic moments under pressure", "method": {"name": "r²SCAN+rVV10, from cells of slightly less and more volume with the shape and atoms relaxed, at 0 K", "program": "dft", "known_error": "In our tests of r²SCAN on three strongly magnetic metals, the net moment's fall with pressure was within 12% of the measured one in two of them, but three times too small in YFe₂, and in 29 crystals whose d ln m/d ln V was 1 or more, another meta-GGA found no magnetic order in half, and typically differed by a factor of two in the rest."}, "notes": ["The values leave out spin–orbit coupling.", "The remaining notes are on the crystal's structure and ground state.", "r²SCAN+rVV10 can give a metal moments that are too large, or that the real one lacks, and can choose the wrong order."], "caution": "The crystal's structure or ground state is in some doubt; see the notes after the results.", "structure": {"cell": {"a": 11.521, "b": 4.155, "c": 8.197, "beta": 111.92}, "sites": [["Y", "4i", 0.3668, 0, 0.2147], ["Sc", "2a", 0, 0, 0], ["Sc", "4i", 0.123, 0, 0.4432], ["Sb", "4i", 0.3372, 0, 0.7928]], "relaxed_in": "r²SCAN+rVV10", "starting_structure": "a calculated one from the Alexandria database"}, "values": {"log_moment_slope_with_log_volume": 1.14, "hydrostatic_bulk_modulus_GPa": 69.2}, "ground_state": {"method": "r²SCAN+rVV10", "program": "dft", "energy_above_hull_meV_per_atom": 102, "magnetic_order": "antiferromagnetic", "kind_of_order_is_decided_in_this_method": false}, "notes_on_the_results": {"notes": ["With 2% less and more volume (steps of 0.02 in ln V), and the shape and atoms relaxed, in the same magnetic order, the pressure changes by +1.44 and −1.33 GPa, which is a bulk modulus of 69.2 GPa. Each 1% of volume changes a by 0.36%, b by 0.30% and c by 0.41%, and the angles too.", "The integral of the spin density's size, which is 0.31 μB per atom, changes by −2.27% when squeezed and by +2.30% when stretched, so d ln m/d ln V is 1.14.", "The remaining notes are on the crystal's structure and ground state.", "The magnetic order is undecided, since the lowest states are too close to rank with confidence."]}, "run_times": {"this_property": ["r²SCAN+rVV10 relaxation in a fixed cell, 7 runs (14 atoms, 288 k-points, spin-polarised): from 91 s (3 steps) to 3.9 min (4 steps) on 16 vCPUs (Intel Xeon), summing to 17 min."]}}